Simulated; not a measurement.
{"formula": "MnFeO(BO3)", "space_group": "Pnma", "property": "dielectric response", "method": {"name": "r²SCAN+U (U = 1.7 eV on Mn and 2.5 eV on Fe) finite displacements for the vibrations and the Born charges, by forces and Berry phases, and HSE06 perturbation theory for the electronic permittivity, at 0 K, in its magnetic order", "program": "dft", "known_error": "In our tests of this method on magnetic insulators in which HSE06 gave a value, most of them with a U, the electronic permittivity was typically 5% from the measured one (12 crystals, whose mean errors reached 10%), and the static one typically 7% (15, many measured at room temperature, whose mean errors reached 21%)."}, "notes": ["Perturbation theory here doesn't take r²SCAN with spin, so the electronic permittivity is HSE06's, on the same structure.", "The indices and the reflectance, at normal incidence, hold well below the gap and above the vibrations, and the polarisability is by Clausius and Mossotti's relation. A single permittivity is a mean over directions, and the single index and the reflectance follow from the mean electronic permittivity. The principal indices are listed lowest first, and the birefringence is their spread.", "Tensors have x along a and y in the plane of a and b, and a Born tensor is that of the atom at its site's listed position, with a row for each direction of the field. An element's sites are numbered in the structure's order.", "The listed frequencies are harmonic, at Γ and transverse, with each degenerate set given once. Stability away from Γ wasn't calculated.", "The remaining notes are on the crystal's structure and ground state.", "In our tests on oxides, the gap in r²SCAN with a U missed measured ones by 0.5 eV on average, and was about as often too wide as too narrow.", "r²SCAN+U can choose the wrong magnetic order, or give one to a crystal that really has none."], "caution": "Some of these results are doubtful; see the notes after them.", "structure": {"cell": {"a": 9.55, "b": 3.158, "c": 9.454}, "sites": [["Mn", "4c", 0.0977, 0.25, 0.1823], ["Fe", "4c", 0.116, 0.25, 0.564], ["B", "4c", 0.1733, 0.25, 0.8678], ["O", "4c", 0.0047, 0.25, 0.3842], ["O", "4c", 0.0325, 0.25, 0.8729], ["O", "4c", 0.2432, 0.25, 0.7387], ["O", "4c", 0.2495, 0.25, 0.994]], "relaxed_in": "r²SCAN+U (U = 1.7 eV on Mn and 2.5 eV on Fe)", "starting_structure": "a calculated one from the Materials Project"}, "values": {"static_permittivity": 15.2, "electronic_permittivity": 4.43, "ionic_permittivity": 10.8, "refractive_index": 2.1, "principal_refractive_indices": [2.075, 2.112, 2.126], "birefringence": 0.051, "reflectance_below_the_gap": 0.127, "electronic_polarisability_Å3_per_formula_unit": 9.07, "static_permittivity_tensor": [[11.8, 0, 0], [0, 20.5, 0], [0, 0, 13.4]], "electronic_permittivity_tensor": [[4.52, 0, 0], [0, 4.31, 0], [0, 0, 4.46]], "born_charges_e": [{"site": "Mn", "mean": 2.49, "tensor": [[2.68, 0, -0.11], [0, 2.54, 0], [-0.27, 0, 2.23]]}, {"site": "Fe", "mean": 3.46, "tensor": [[3.26, 0, 0.7], [0, 4.3, 0], [0.64, 0, 2.81]]}, {"site": "B", "mean": 2.23, "tensor": [[2.9, 0, 0.55], [0, 0.51, 0], [0.43, 0, 3.29]]}, {"site": "O1", "mean": -2.03, "tensor": [[-1.89, 0, -0.43], [0, -2.74, 0], [-0.28, 0, -1.46]]}, {"site": "O2", "mean": -1.94, "tensor": [[-2.73, 0, -0.19], [0, -1.44, 0], [-0.42, 0, -1.66]]}, {"site": "O3", "mean": -2.04, "tensor": [[-2.05, 0, -0.12], [0, -1.36, 0], [-0.18, 0, -2.71]]}, {"site": "O4", "mean": -2.16, "tensor": [[-2.18, 0, -0.77], [0, -1.82, 0], [-0.53, 0, -2.49]]}], "infrared_active_frequencies_cm-1": [117, 120, 125, 155, 175, 181, 212, 212, 241, 251, 262, 273, 298, 334, 349, 350, 369, 471, 482, 488, 514, 599, 603, 621, 623, 708, 933, 945, 1158, 1237, 1316, 1361], "permittivity_that_each_adds": [0.03, 0.12, 0.05, 3.76, 0.07, 1.69, 0.0, 0.06, 0.06, 0.1, 0.01, 0.02, 1.33, 0.73, 0.52, 0.5, 0.69, 0.27, 0.13, 0.06, 0.0, 0.0, 0.0, 0.01, 0.0, 0.1, 0.01, 0.0, 0.28, 0.0, 0.18, 0.0], "other_optical_frequencies_cm-1": [84, 87, 101, 106, 111, 139, 144, 145, 158, 161, 169, 186, 199, 201, 217, 218, 236, 237, 254, 272, 280, 286, 313, 332, 333, 351, 352, 355, 370, 399, 403, 422, 428, 429, 549, 555, 601, 603, 619, 623, 707, 708, 708, 936, 948, 1156, 1248, 1343, 1366], "highest_polar_longitudinal_frequency_cm-1": 1401}, "ground_state": {"method": "r²SCAN+U", "program": "dft", "energy_above_hull_meV_per_atom": 10, "magnetic_order": "ferrimagnetic"}, "notes_on_the_results": {"notes": ["Of the 10.8 that the ions add to the mean permittivity, 3.76 comes from the vibration at 155 cm⁻¹ (kinetic energy 65% O and 25% Fe), 1.69 from that at 181 cm⁻¹ (68% O and 17% Mn) and 1.33 from that at 298 cm⁻¹ (64% O and 27% Mn). The lowest vibration that adds 0.1 or more is at 120 cm⁻¹ (66% Mn and 26% Fe), and adds 0.12. The polar vibrations' mean frequency, weighted by what each adds and taken over inverse squares, is 202 cm⁻¹.", "The lowest optical vibration's kinetic energy is 62% Mn, 26% O and 12% Fe, and the highest one's 72% B and 28% O.", "Where the gap without exact exchange is narrow or closed, as it is here, HSE06's electronic permittivity can be far off.", "The structure's symmetry forbids piezoelectricity.", "For comparison, the crystal was relaxed again and calculated wholly in PBEsol, with a U of 3.5 eV on Fe and 3.9 eV on Mn. Its volume there is the same. Its gap on the k-mesh is then 0.69 eV. That gives a mean electronic permittivity of 5.74 and a static one of 18.2, with the lowest vibration at 81 cm⁻¹. That relaxation, and any run in PBEsol with phonons or Berry phases, count in this record's times, but not in its values."]}, "run_times": {"this_property": ["r²SCAN+U finite-difference Γ-point phonons with their ground state (28 atoms, 144 k-points, spin-polarised): 9.2 min on 16 vCPUs (AMD EPYC).", "r²SCAN+U single point with Berry-phase polarisation, 29 runs (28 atoms, 192 k-points, spin-polarised): 15 s to 4.3 min each on 16 vCPUs, summing to 41 min.", "HSE06 single point (28 atoms, 32 k-points, spin-polarised): 2.5 min on 16 vCPUs (Intel Xeon).", "HSE06 DFPT permittivity and Born charges with their ground state (28 atoms, 32 k-points, further k-points of its own for the field's response, spin-polarised): 21 min on 32 vCPUs (Intel Xeon).", "PBEsol+U single point (28 atoms, 32 k-points, spin-polarised): 32 s on 4 vCPUs (Intel Xeon).", "PBEsol+U single point, 2 runs (28 atoms, spin-polarised): 8 s (144 k-points) and 11 s (128 k-points) on 16 vCPUs (AMD EPYC).", "PBEsol+U relaxation (28 atoms, 81 k-points, spin-polarised, 4 steps): 14 s on 16 vCPUs (Intel Xeon).", "PBEsol+U single point with band energies, 2 runs (28 atoms, 144 k-points, spin-polarised): 27 s (bands at 11 k-points) and 62 s (bands at 87 k-points) on 16 vCPUs (Intel Xeon).", "PBEsol+U DFPT Γ-point phonons, permittivity and Born charges with their ground state (28 atoms, 144 k-points, further k-points of its own for the field's response, spin-polarised): 9.8 min on 16 vCPUs (Intel Xeon).", "Together these used 29 vCPU-hours."]}}